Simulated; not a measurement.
{"material": "amorphous SiO₂/largely crystalline HfO₂ with an oxide layer of 75% Sm and 25% Ti", "family": "dipole layers between amorphous silica and largely crystalline hafnia", "design": {"dopant": "Ti", "codopant": "Sm", "share": 75}, "added_cations_1e14_per_cm2": {"Sm": 5.44, "Ti": 1.81}, "method": "Learned potentials made this structure. NEP89 quenched the two films, and PET-MAD relaxed them, and then, with every mass set to 25 u, melted the middle of the stack at 5000 K, held it at 3200 K for 4.5 ps, cooled it to 1400 K in 9 ps and then to 100 K, and relaxed it. r²SCAN in our DFT code at 500 eV (PAW, Γ point, dipole correction) then relaxed it for up to 12 steps, towards 0.12 eV/Å. Atoms tagged 0 stayed where the potentials put them, and those tagged 2 moved as one body. The undoped stacks' and crystalline oxides' values were calculated beforehand in our DFT code, with the same PAW files. A threshold shift is the vacuum step of a blank, which is the same stack with a layer of HfO₂, less this stack's. The learned potential is poor for open 4f shells, so it melted Y in place of Sm, and only the DFT relaxation tells the two apart. There Sm is trivalent, with its 4f electrons held in the core, so their levels are left out of the gap.", "check_against_measurements": "This method missed its check: for six elements, differences between mean shifts were 0.32 V off, where 0.25 was allowed and predicting no change gives 0.44. That supports a large change's direction, and not its size. The other quantities are unchecked. No measured shift was compared for Sm. Measured with Ti alone, in other stacks: about +0.25 V for 1 nm of its oxide (Maeng et al., Applied Physics Letters 96, 082905, 2010).", "limits": "There is no silicon channel, gate metal or fixed charge, and the layer was put at the interface by hand. The potentials have no explicit long-range electrostatics. PET-MAD's energies favour large dipoles more than r²SCAN's do, so it probably exaggerates differences between layers. The slab's free faces can set its gap. The melt's height is fixed by an assumed volume for each oxide, which the added thickness mostly repeats.", "note": "This is one small glass. Its step scatters from glass to glass by 0.6 to 1.2 V, depending on the layer, so only the mean of many is a prediction. A state's shares are as our DFT code divides it among the atoms, and another division would give other shares.", "caution": "Some of these results are doubtful; see the notes after them.", "zero_of_the_shifts": "The blank only adds HfO₂ to HfO₂, which should shift nothing, yet its vacuum step lies 0.26 ± 0.05 V from that of the stack with no layer, for an unknown cause. So the zero of these shifts is unsure by about that much, and those from the blank were mostly more negative than the measured ones.", "threshold_shift_of_all_cells_V": {"mean": -0.375, "standard_error": 0.073, "cells": 128, "mean_from_the_stack_with_no_layer": -0.11}, "r2SCAN": {"vacuum_step_hafnia_less_silica_eV": -1.464, "slab_gap_eV": 3.192, "highest_filled_state_shares": {"O": 0.93, "Si": 0.02, "Hf": 0.0, "Sm": 0.05, "Ti": 0.0}, "lowest_empty_state_shares": {"O": 0.2, "Si": 0.0, "Hf": 0.04, "Sm": 0.01, "Ti": 0.75}, "threshold_shift_V": 0.488, "largest_force_left_eV_per_angstrom": 0.28, "dopants": {"Sm": {"effective_coordination_number": 5.44, "oxygen_bond_angstrom": 2.342, "share_of_its_oxygens_on_Si": 0.26, "share_of_its_oxygens_on_Hf": 0.61}, "Ti": {"effective_coordination_number": 3.98, "oxygen_bond_angstrom": 1.869, "share_of_its_oxygens_on_Si": 0.11, "share_of_its_oxygens_on_Hf": 0.67}}, "Si_O_Si_bridges": 44, "oxygens_on_one_Si": 8, "O_O_bonds": 0}, "structure_from_the_learned_potentials": {"cell_angstrom": [10.5, 10.5, 29.0], "elements": "O O O O O O Si O Si Si Si O O O O O Si Si Si O O O O O O Si Si Si O O O Si O O O O Si O O O O Si O O O O Si Si O O Si Si O O Si O O O O O Si Si Si Si O O O Si O O O Si O O Hf O O Hf O Hf O O O Hf O Hf O O O O Hf O Hf Hf Hf Hf O O O O O O Hf O O O Hf O Hf O O O O Hf O O Hf Hf O O O Hf O O Hf O Hf O O O Hf Hf O O O Hf Hf O O O O Hf O O Sm O O O O Ti Sm O O O O Sm O Ti O Sm O O Sm O Sm", "tags": "101110011011010001010010011000100001011110010000100011110011111001010101211122122221221112212111211211222111121122221212211221122111221221112221111111111111111111111", "positions_angstrom": [[7.687, 2.586, 9.7], [5.072, 6.774, 6.317], [4.449, 7.018, 9.72], [8.338, 4.239, 11.602], [0.529, 8.539, 12.265], [7.881, 7.636, 5.98], [1.552, 8.604, 6.322], [6.939, 7.518, 13.68], [3.205, 5.926, 9.515], [4.148, 9.952, 6.155], [8.402, 0.216, 11.477], [1.6, 6.368, 9.481], [2.979, 3.093, 6.224], [4.609, 0.429, 12.639], [3.766, 5.393, 8.047], [9.77, 1.144, 8.412], [4.413, 2.364, 6.456], [7.41, 7.934, 12.206], [8.202, 1.289, 8.816], [3.317, 4.845, 10.714], [1.189, 4.68, 7.806], [5.832, 3.13, 6.148], [3.052, 2.538, 11.965], [2.469, 7.542, 7.187], [9.342, 5.638, 5.259], [2.974, 4.149, 12.141], [3.434, 0.964, 11.713], [9.357, 4.074, 5.706], [6.7, 7.83, 8.172], [0.802, 9.751, 7.186], [8.549, 6.863, 11.656], [0.252, 5.694, 8.667], [4.373, 0.968, 5.608], [9.897, 6.681, 7.667], [2.63, 5.498, 5.724], [7.003, 5.822, 9.821], [3.447, 0.871, 8.609], [7.79, 1.58, 12.107], [0.745, 9.814, 9.779], [5.976, 3.351, 11.864], [6.39, 8.081, 10.934], [7.42, 2.819, 6.428], [1.883, 1.278, 8.426], [4.162, 4.565, 13.24], [0.444, 3.66, 5.618], [4.423, 2.023, 8.044], [1.805, 4.212, 6.349], [0.62, 0.262, 8.425], [7.979, 9.455, 12.364], [3.784, 10.035, 7.748], [9.432, 7.019, 6.127], [6.34, 7.835, 6.594], [2.068, 0.118, 11.99], [9.694, 5.262, 9.773], [6.085, 7.191, 9.61], [1.57, 4.608, 12.797], [8.34, 2.939, 5.02], [7.462, 1.465, 7.361], [10.149, 6.808, 14.236], [3.812, 0.698, 10.156], [5.624, 3.817, 13.395], [8.387, 5.581, 10.676], [0.492, 8.211, 13.883], [3.541, 6.37, 6.772], [8.438, 3.956, 7.104], [7.966, 0.073, 9.891], [2.795, 9.296, 5.45], [7.432, 2.931, 11.281], [5.598, 9.187, 6.03], [9.99, 0.416, 11.7], [0.24, 7.899, 5.583], [0.749, 9.921, 11.414], [7.762, 3.098, 21.962], [3.558, 6.71, 18.244], [2.37, 6.679, 19.854], [6.484, 8.427, 20.404], [7.761, 10.099, 21.963], [3.923, 1.344, 22.459], [3.633, 1.345, 20.318], [1.258, 6.593, 23.555], [7.805, 1.346, 23.92], [10.29, 6.595, 22.161], [10.289, 3.095, 22.163], [7.345, 3.206, 19.85], [2.552, 4.844, 23.931], [1.258, 3.093, 23.555], [6.036, 7.156, 18.24], [1.148, 8.465, 19.942], [8.901, 1.423, 20.299], [7.805, 4.846, 23.918], [6.512, 3.093, 23.549], [4.184, 8.513, 16.373], [9.175, 4.844, 22.447], [2.298, 2.936, 19.723], [5.291, 5.232, 18.046], [7.498, 10.04, 19.865], [0.112, 1.344, 23.975], [1.114, 1.057, 19.656], [8.985, 8.26, 20.338], [5.366, 1.343, 23.98], [8.217, 1.265, 15.397], [1.977, 8.042, 14.559], [1.258, 10.093, 23.555], [0.111, 4.845, 23.977], [2.512, 6.597, 21.973], [6.307, 5.063, 19.948], [9.72, 4.844, 18.171], [8.857, 4.785, 20.111], [0.3, 4.606, 14.377], [10.288, 10.093, 22.164], [5.838, 3.204, 18.371], [6.408, 1.324, 19.949], [5.036, 10.094, 22.168], [6.512, 6.593, 23.548], [2.553, 1.347, 23.932], [5.365, 8.343, 23.98], [4.926, 1.266, 18.489], [9.175, 1.344, 22.447], [1.098, 8.166, 17.181], [2.51, 3.098, 21.972], [7.763, 6.598, 21.962], [7.426, 6.799, 19.867], [10.451, 2.624, 14.327], [2.553, 8.346, 23.929], [3.925, 8.343, 22.458], [8.763, 6.76, 18.161], [10.175, 8.164, 18.578], [5.365, 4.844, 23.98], [7.804, 8.345, 23.917], [6.904, 5.116, 16.884], [2.418, 10.033, 19.936], [9.982, 1.455, 18.547], [0.111, 8.342, 23.977], [5.036, 3.094, 22.168], [9.13, 10.006, 18.436], [6.512, 10.092, 23.549], [9.176, 8.344, 22.447], [0.562, 3.349, 18.721], [5.96, 9.897, 18.36], [3.688, 8.356, 20.245], [5.037, 6.593, 22.166], [3.923, 4.843, 22.459], [2.51, 10.1, 21.973], [3.172, 4.773, 20.157], [6.991, 2.991, 16.173], [4.24, 4.928, 16.377], [3.15, 0.894, 15.187], [3.251, 2.588, 18.027], [3.366, 10.17, 18.185], [9.904, 1.024, 15.02], [5.122, 0.333, 14.656], [0.007, 9.674, 14.598], [5.473, 1.412, 16.594], [1.748, 4.652, 15.625], [8.532, 2.955, 18.117], [2.703, 6.624, 16.169], [9.483, 4.819, 16.064], [4.721, 8.5, 18.112], [5.321, 2.604, 14.452], [1.986, 9.84, 16.081], [0.714, 6.088, 18.851], [6.868, 4.533, 14.177], [3.323, 3.013, 15.821], [0.306, 0.978, 16.665], [7.828, 6.217, 15.199]]}, "structure_after_r2SCAN": {"cell_angstrom": [10.5, 10.5, 29.0], "elements": "O O O O O O Si O Si Si Si O O O O O Si Si Si O O O O O O Si Si Si O O O Si O O O O Si O O O O Si O O O O Si Si O O Si Si O O Si O O O O O Si Si Si Si O O O Si O O O Si O O Hf O O Hf O Hf O O O Hf O Hf O O O O Hf O Hf Hf Hf Hf O O O O O O Hf O O O Hf O Hf O O O O Hf O O Hf Hf O O O Hf O O Hf O Hf O O O Hf Hf O O O Hf Hf O O O O Hf O O Sm O O O O Ti Sm O O O O Sm O Ti O Sm O O Sm O Sm", "tags": "101110011011010001010010011000100001011110010000100011110011111001010101211122122221221112212111211211222111121122221212211221122111221221112221111111111111111111111", "positions_angstrom": [[7.766, 2.633, 9.635], [5.072, 6.774, 6.317], [4.442, 6.924, 9.777], [8.398, 4.274, 11.601], [0.496, 8.242, 11.871], [7.881, 7.636, 5.98], [1.552, 8.604, 6.322], [6.726, 7.659, 13.681], [3.201, 5.845, 9.51], [4.148, 9.952, 6.155], [8.346, 0.225, 11.488], [1.619, 6.332, 9.49], [2.979, 3.093, 6.224], [4.733, 0.046, 12.369], [3.766, 5.393, 8.047], [9.77, 1.144, 8.412], [4.413, 2.364, 6.456], [7.278, 7.977, 12.206], [8.202, 1.289, 8.816], [3.325, 4.575, 10.508], [1.189, 4.68, 7.806], [5.832, 3.13, 6.148], [3.124, 2.305, 12.069], [2.469, 7.542, 7.187], [9.342, 5.638, 5.259], [2.937, 3.928, 11.937], [3.464, 0.713, 11.712], [9.357, 4.074, 5.706], [6.7, 7.83, 8.172], [0.802, 9.751, 7.186], [8.444, 6.922, 11.712], [0.252, 5.694, 8.667], [4.373, 0.968, 5.608], [9.897, 6.681, 7.667], [2.63, 5.498, 5.724], [7.019, 5.836, 9.829], [3.447, 0.871, 8.609], [7.845, 1.665, 12.039], [0.684, 9.812, 9.742], [5.978, 3.456, 11.578], [6.328, 8.105, 10.892], [7.42, 2.819, 6.428], [1.883, 1.278, 8.426], [4.064, 4.49, 13.049], [0.444, 3.66, 5.618], [4.423, 2.023, 8.044], [1.805, 4.212, 6.349], [0.62, 0.262, 8.425], [7.743, 9.543, 12.384], [3.784, 10.035, 7.748], [9.432, 7.019, 6.127], [6.34, 7.835, 6.594], [2.039, -0.073, 11.983], [9.7, 5.357, 9.811], [6.061, 7.168, 9.6], [1.48, 4.368, 12.404], [8.34, 2.939, 5.02], [7.462, 1.465, 7.361], [10.202, 6.432, 13.87], [3.754, 0.631, 10.132], [5.567, 3.777, 13.138], [8.389, 5.646, 10.707], [0.519, 7.795, 13.46], [3.541, 6.37, 6.772], [8.438, 3.956, 7.104], [7.963, 0.085, 9.898], [2.795, 9.296, 5.45], [7.477, 2.998, 11.189], [5.598, 9.187, 6.03], [9.942, 0.199, 11.832], [0.24, 7.899, 5.583], [0.721, 9.757, 11.35], [7.831, 2.612, 21.291], [3.654, 6.284, 17.61], [2.422, 6.225, 19.191], [6.536, 7.922, 19.634], [7.831, 9.613, 21.292], [3.993, 0.858, 21.789], [3.716, 0.851, 19.675], [1.327, 6.107, 22.884], [7.875, 0.86, 23.249], [10.359, 6.109, 21.49], [10.358, 2.609, 21.492], [7.352, 2.736, 19.226], [2.622, 4.358, 23.26], [1.328, 2.607, 22.884], [6.158, 6.636, 17.43], [1.225, 8.005, 19.351], [9.004, 0.875, 19.664], [7.874, 4.36, 23.247], [6.582, 2.607, 22.878], [4.438, 8.095, 15.715], [9.245, 4.358, 21.776], [2.376, 2.432, 19.04], [5.204, 4.71, 17.676], [7.626, 9.541, 19.183], [0.181, 0.858, 23.304], [1.222, 0.563, 18.963], [9.044, 7.762, 19.67], [5.435, 0.857, 23.31], [8.257, 0.696, 14.855], [2.069, 7.67, 13.952], [1.328, 9.607, 22.884], [0.181, 4.359, 23.306], [2.581, 6.111, 21.302], [6.319, 4.629, 19.494], [9.739, 4.342, 17.598], [8.871, 4.343, 19.47], [0.185, 4.28, 13.962], [10.357, 9.607, 21.493], [5.717, 2.711, 17.995], [6.518, 0.784, 19.308], [5.106, 9.608, 21.497], [6.582, 6.107, 22.878], [2.622, 0.861, 23.261], [5.434, 7.857, 23.309], [5.017, 0.76, 17.868], [9.245, 0.858, 21.777], [1.277, 7.631, 16.635], [2.58, 2.612, 21.301], [7.832, 6.112, 21.291], [7.498, 6.285, 19.179], [10.366, 2.296, 13.849], [2.622, 7.86, 23.258], [3.994, 7.857, 21.787], [8.862, 6.361, 17.438], [10.304, 7.688, 17.952], [5.435, 4.358, 23.309], [7.874, 7.859, 23.246], [7.121, 4.496, 16.873], [2.517, 9.549, 19.294], [10.063, 0.977, 17.905], [0.18, 7.856, 23.306], [5.106, 2.608, 21.497], [9.262, 9.516, 17.759], [6.582, 9.606, 22.879], [9.245, 7.858, 21.776], [0.615, 2.888, 18.116], [6.139, 9.41, 17.617], [3.764, 7.873, 19.62], [5.106, 6.107, 21.495], [3.993, 4.357, 21.788], [2.58, 9.614, 21.302], [3.328, 4.303, 19.388], [7.131, 2.65, 15.562], [4.461, 4.398, 15.873], [3.424, 0.345, 14.666], [3.279, 2.016, 17.373], [3.522, 9.656, 17.571], [9.93, 0.609, 14.415], [5.514, -0.457, 14.309], [0.019, 9.206, 14.201], [5.655, 1.006, 16.034], [1.681, 4.24, 15.175], [8.597, 2.416, 17.555], [2.911, 6.132, 15.426], [9.335, 4.382, 15.549], [4.876, 8.043, 17.461], [5.396, 2.407, 13.954], [2.058, 9.455, 15.526], [0.71, 5.617, 18.331], [6.724, 4.563, 13.956], [3.38, 2.495, 15.127], [0.401, 0.625, 16.03], [7.682, 6.108, 15.316]]}, "notes_on_the_results": {"known_limit": "Where our DFT code holds a lanthanide's 4f shell in the core, it uses pslibrary's PAW files with an added f projector. That projector was set by agreement with VASP, so a repeat in VASP isn't wholly independent. "}, "run_times": ["melt and quench of 2 cells with the learned potential PET-MAD, 64 runs (165 atoms): 2,816 to 5,030 s each on 4 vCPUs (AMD EPYC, Intel Xeon).", "r²SCAN relaxation in our DFT code, 128 runs (165 atoms): 167 to 1,316 s each on 16 vCPUs (AMD EPYC, Intel Xeon).", "HSE06 single point in our DFT code, 4 runs (165 atoms): 504 to 948 s each on 16 vCPUs (AMD EPYC, Intel Xeon)."]}